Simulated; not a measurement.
{"property": "core-level binding energies and their shifts (XPS)", "surface": "bare Ir(111)", "species": "What this step leaves on the surface.", "step": "Dissociative adsorption, on bare Ir(111): MoF₆ dissociates at its bond to F", "equation": "MoF₆ → MoF₅* + F*", "notation": "A star marks what is bound to the surface.", "molecules": ["MoF₆, molybdenum hexafluoride"], "series": ["Core levels after a step on several surfaces: MoF₆ dissociates at its bond to F, changing the surface", "Core levels after a step on bare Ir(111): MF₆ dissociates at its bond to F, changing the central atom M", "Core levels after a step on bare Ir(111): MoL₆ dissociates at its bond to L, changing the ligand L"], "slab": "The slab was cut from the bulk crystal, with 4 atomic layers. The lowest 2 are held at the bulk's places. Here its cell has 64 Ir, Mo and 6 F in all, on 1.02 nm², which makes 0.98 of the added species per nm².", "definition": "A binding energy is the energy that takes one electron out of that atom's core shell, with the other electrons relaxed and the nuclei held, as in the main line of an X-ray photoelectron spectrum (XPS). It counts from the Fermi level. For a shift from a gas, the clean face's work function is added. A shift is this line less the other, so that a positive one is a higher binding energy. Its initial-state part is the change in the depth of the shell's Kohn–Sham level without a hole, and its final-state part is the rest, which is negative where the hole is better screened. Satellites, multiplets and vibrations are left out.", "method": "Plane-wave PAW DFT in VASP 6.6.1, in r²SCAN, RPBE and PBEsol, all on that one structure, with a cutoff of 450 eV, real-space projectors, Gaussian smearing of 0.15 eV, a shifted 3×3 mesh, and the Coulomb kernel cut off across the vacuum. The PAW files are Ir, Mo_sv and F. Each energy is the difference of two self-consistent total energies, with and without the hole (ΔSCF). The hole is spherical and has no spin, and the rest of the core is frozen. The runs have no spin. The electron goes to the Fermi level. Our own classical correction, for a charge and its mirror image with the calculated dipole, takes out the repulsion of the hole's periodic images. Charges are Bader's, from critic2, and count the hole's own. They're only a rough guide to a shift, since a hole makes its atom's basin swell, and the border between two atoms of one element moves easily. So a species' gain of Bader electrons overstates what the hole draws from the slab, most of all where its atom is bonded to the surface. A bond here is a distance within about 0.4 Å of the sum of two covalent radii.", "scale": "The calculation gives only differences, so each functional is made to match one measured line of each element, which no shift depends on: Mo 3d5/2 at 227.9 eV from the Fermi level in molybdenum (as given by the X-Ray Data Booklet); F 1s at 694.31 eV in HF gas (as given by Beach, 1985); Ir 4f7/2 at 60.8 eV from the Fermi level in iridium (as given by the X-Ray Data Booklet).", "known_errors": "Our lab check was on faces of metals, clean and with atoms or small molecules. r²SCAN missed 19 measured shifts of the substrate's own top atoms by 0.07 eV on average, or 20% of their mean size (RPBE by 0.06 eV and PBEsol by 0.06 eV), and by 0.1 at most, and had the right sign in 15 of the 15 of 0.2 eV or more. It missed 34 binding energies by 0.20 eV on average, or 0.05% (RPBE by 0.26 eV and PBEsol by 0.27 eV), and by 0.7 at most. In a change of those from one species or surface to another it missed by 0.29 eV, or 23% of the changes' mean size. That met our own marks. It had no case like this one, with such a species on this sort of substrate, so these values' errors may be larger. A transition metal's own line in a compound is less sure: r²SCAN missed 6 measured shifts of Ti, Cr, Fe and Co between gases by 0.45 eV on average, or 18% (HSE06 by 0.30 eV). The scale of Mo is set in a metallic crystal, and carries over to other materials less well. On such scales r²SCAN's binding energies of gases were off from measurements by -0.1 to +0.1 eV for Sn, -1.2 to -0.3 eV for Ti, -1.1 to -0.3 eV for Cr, +0.3 to +0.4 eV for Fe and +0.2 to +0.9 eV for Co (at most 0.3%), and no other element was tested. A distance between such a line and another element's has that error too, and shifts between like compounds should be surer. On the molecules by which we chose the PAW files, r²SCAN's shifts differed on average from those of all-electron PySCF, whose whole core relaxes, by 0.17 eV for Mo (3%; 4 molecules; 0.04 eV in the final-state part alone) and 0.03 eV for F (3%; 8 molecules; 0.01 eV in the final-state part alone). No all-electron calculation has tested the frozen core of Ir. In tests on Al, Cu or Ru, a line moved by 0.02 eV on average and 0.07 at most with the holes twice as far apart, at the same coverage (6 holes, in PBEsol); by 0.01 eV on average and 0.02 at most with a finer k-mesh (6 holes, in PBEsol); by 0.04 eV on average and 0.14 at most with a cutoff of 600 eV and exact projectors (6 holes, in r²SCAN). At the top of a tall species the holes' distance moved one by 0.11 eV. No thicker slab of a metal was tested. No shift of a surface species from a free molecule was checked against measurements, and such a one also has the error of the face's vacuum level. The lines are for this coverage, and include the field of the species in the other cells. In three PBEsol tests outside metals, a quarter of the coverage moved a line by 0.14 to 0.37 eV, or 14 to 27% of the species' change to the vacuum level. A line also depends on its structure: bonds 0.02 Å shorter moved one molecule's Hf 4f by 0.22 eV.", "doubts_on_the_structure": ["Each line's atom is described by its bonds in the structure that was used."], "substrate": {"about": "Its own lines are of a hole in a supercell of 64 atoms of the bulk crystal, at the slab's calculated lattice. The scales' crystals have lattices of their own, so even a pure metal's line can differ a little from the one that sets its scale.", "binding_energy_eV": {"Ir 4f7/2": {"r²SCAN": 60.81, "RPBE": 60.81, "PBEsol": 60.81}}, "clean_face's_work_function_eV": {"r²SCAN": 5.56, "RPBE": 5.35, "PBEsol": 5.64}, "work_function_with_the_species_in_r²SCAN_eV": 6.38}, "lines": [{"line": "Mo 3d5/2", "atom": "Mo1", "which_is": "Mo in F5Mo, bonded to 5 F, and to Ir of the surface", "atoms_like_it_with_itself": 1, "bond_lengths_ang": {"F": [1.84, 1.84, 1.84, 2.15, 2.16], "surface Ir": [2.32]}, "height_over_the_clean_face's_outermost_heavy_atom_ang": 2.5, "binding_energy_eV": {"r²SCAN": 230.57, "RPBE": 230.37, "PBEsol": 230.36}, "shifts": [{"from": "free MoF6's Mo bonded to 6 F", "eV": {"r²SCAN": -7.54, "RPBE": -7.2, "PBEsol": -6.91}, "initial-state_part_in_r²SCAN_eV": -3.04, "final-state_part_in_r²SCAN_eV": -4.5}], "in_r²SCAN": {"bader_charge_without_and_with_the_hole_e": [2.45, 2.01], "species'_gain_of_bader_electrons_with_the_hole": 1.24, "correction_for_the_hole's_images_already_included_eV": 0.0}}, {"line": "F 1s", "atom": "F2", "which_is": "F, bonded to Ir of the surface", "atoms_like_it_with_itself": 1, "bond_lengths_ang": {"surface Ir": [1.94]}, "height_over_the_clean_face's_outermost_heavy_atom_ang": 2.0, "binding_energy_eV": {"r²SCAN": 681.69, "RPBE": 681.83, "PBEsol": 681.91}, "shifts": [{"from": "free MoF6's F bonded to Mo", "eV": {"r²SCAN": -5.89, "RPBE": -5.7, "PBEsol": -5.54}, "initial-state_part_in_r²SCAN_eV": -2.71, "final-state_part_in_r²SCAN_eV": -3.18}], "in_r²SCAN": {"bader_charge_without_and_with_the_hole_e": [-0.56, 0.01], "species'_gain_of_bader_electrons_with_the_hole": 0.51, "correction_for_the_hole's_images_already_included_eV": -0.01}}, {"line": "F 1s", "atom": "F3", "which_is": "F in F5Mo, bonded to Mo, and to Ir of the surface", "atoms_like_it_with_itself": 2, "bond_lengths_ang": {"Mo": [2.16], "surface Ir": [2.08]}, "height_over_the_clean_face's_outermost_heavy_atom_ang": 2.1, "binding_energy_eV": {"r²SCAN": 683.0, "RPBE": 683.02, "PBEsol": 683.16}, "shifts": [{"from": "free MoF6's F bonded to Mo", "eV": {"r²SCAN": -4.58, "RPBE": -4.51, "PBEsol": -4.29}, "initial-state_part_in_r²SCAN_eV": -1.71, "final-state_part_in_r²SCAN_eV": -2.87}], "in_r²SCAN": {"bader_charge_without_and_with_the_hole_e": [-0.63, -0.02], "species'_gain_of_bader_electrons_with_the_hole": 0.6, "correction_for_the_hole's_images_already_included_eV": -0.01}}, {"line": "F 1s", "atom": "F4", "which_is": "F in F5Mo, bonded to Mo", "atoms_like_it_with_itself": 3, "bond_lengths_ang": {"Mo": [1.84]}, "height_over_the_clean_face's_outermost_heavy_atom_ang": 3.2, "binding_energy_eV": {"r²SCAN": 683.63, "RPBE": 683.66, "PBEsol": 683.74}, "shifts": [{"from": "free MoF6's F bonded to Mo", "eV": {"r²SCAN": -3.95, "RPBE": -3.87, "PBEsol": -3.71}, "initial-state_part_in_r²SCAN_eV": -1.29, "final-state_part_in_r²SCAN_eV": -2.66}], "in_r²SCAN": {"bader_charge_without_and_with_the_hole_e": [-0.56, 0.03], "species'_gain_of_bader_electrons_with_the_hole": 0.77, "range_of_the_like_atoms'_initial-state_shifts_from_this_one_eV": [-0.01, 0.1], "correction_for_the_hole's_images_already_included_eV": -0.04}}, {"line": "Ir 4f7/2", "atom": "Ir5", "which_is": "surface Ir bonded to 9 Ir, and to Mo of the species", "atoms_like_it_with_itself": 1, "bond_lengths_ang": {"Ir": "2.70 to 2.85", "species Mo": [2.32]}, "height_over_the_clean_face's_outermost_heavy_atom_ang": 0.2, "binding_energy_eV": {"r²SCAN": 60.95, "RPBE": 60.9, "PBEsol": 60.88}, "shifts": [{"from": "the substrate's own line", "eV": {"r²SCAN": 0.14, "RPBE": 0.09, "PBEsol": 0.07}, "initial-state_part_in_r²SCAN_eV": -0.16, "final-state_part_in_r²SCAN_eV": 0.3}], "in_r²SCAN": {"bader_charge_without_and_with_the_hole_e": [-0.24, -0.38], "correction_for_the_hole's_images_already_included_eV": 0.0}}, {"line": "Ir 4f7/2", "atom": "Ir6", "which_is": "surface Ir bonded to 9 Ir, and to F of the species", "atoms_like_it_with_itself": 3, "bond_lengths_ang": {"Ir": "2.67 to 2.74", "species F": [2.1]}, "height_over_the_clean_face's_outermost_heavy_atom_ang": 0.0, "binding_energy_eV": {"r²SCAN": 60.7, "RPBE": 60.68, "PBEsol": 60.7}, "shifts": [{"from": "the substrate's own line", "eV": {"r²SCAN": -0.11, "RPBE": -0.12, "PBEsol": -0.11}, "initial-state_part_in_r²SCAN_eV": -0.12, "final-state_part_in_r²SCAN_eV": 0.01}], "in_r²SCAN": {"bader_charge_without_and_with_the_hole_e": [0.2, 0.03], "range_of_the_like_atoms'_initial-state_shifts_from_this_one_eV": [-0.03, 0.26], "correction_for_the_hole's_images_already_included_eV": 0.0}}], "agreement_of_the_functionals": {"shifts_whose_sign_they_agree_on": 5, "shifts_whose_sign_they_disagree_on": 0, "other_shifts_within_0.1_eV_of_zero_in_one_or_more": 1, "their_mean_span": "0.27 eV, or 7% of the shifts' mean size"}, "clean_face's_top_atoms'_binding_energies_in_r²SCAN_eV": ["Ir bonded to 9 Ir, 0.0 Å deep: 60.34", "Ir bonded to 12 Ir, 2.2 Å deep: 60.96"], "structure": {"about": "In Å, with z along the outward normal. The atoms with lines are numbered, and the rest of the species and the slab's nearest atoms follow.", "cell_ang": [[10.844, 0.0, 0.0], [-5.422, 9.391, 0.0], [0.0, 0.0, 20.0]], "atoms": ["Mo1 0.00 0.00 0.00", "F2 -2.37 4.68 -0.50", "F3 -0.85 1.94 -0.41", "F4 1.19 -1.21 0.70", "Ir5 0.37 0.00 -2.29", "Ir6 -1.00 -2.35 -2.46", "F -1.65 0.02 0.82", "F 1.18 1.21 0.73", "F -0.87 -1.92 -0.40", "Ir -2.36 4.71 -2.44", "Ir -0.99 2.34 -2.45", "Ir -1.00 -3.88 -4.64", "Ir -2.35 -1.56 -4.66", "Ir 0.36 -1.55 -4.66", "Ir 1.74 -2.33 -2.50", "Ir 3.08 0.01 -2.49", "Ir -2.36 -4.70 -2.49", "Ir 0.34 -4.71 -2.50", "Ir -3.73 -2.35 -2.50", "Ir 1.74 2.37 -2.50", "Ir -2.41 0.01 -2.51", "Ir 1.69 0.78 -4.67", "Ir -1.00 0.78 -4.66", "Ir -3.75 2.34 -2.50", "Ir -5.04 -4.68 -2.50", "Ir -6.41 -2.32 -2.50"]}, "run_times": ["the ground state of a slab in VASP, in PBEsol and then RPBE and then r²SCAN (71 atoms): 1,858 s on 16 vCPUs (AMD EPYC).", "a core hole of a slab in VASP, in PBEsol and then RPBE and then r²SCAN, 6 runs (71 atoms): 1,901 to 3,959 s each on 16 vCPUs (AMD EPYC, Intel Xeon)."]}